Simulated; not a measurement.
{"property": "adsorption energy", "adsorbate": "C2H4", "adsorbate_name": "ethylene", "adsorbate_formula": "C2H4", "surface": "bare Pt(111)", "series": ["Adsorption of C2H4 on the close-packed faces of bare metals, changing the metal"], "definition": "The energy of the slab with one adsorbate, less those of the relaxed clean slab and the free adsorbate, so that a negative one means binding. It has no zero-point, thermal or spin–orbit term.", "method": "Plane-wave PAW DFT, with a dipole correction and Gaussian smearing of 0.2 eV, extrapolated to none. r²SCAN+rVV10 relaxed the slabs at a cutoff of 570 eV with a Γ-centred 3×3 mesh. rev-vdW-DF2, vdW-DF2 and RPBE each relaxed the lowest structure and its references again, with no search of its own (so a looser form may be lower in it) and with the slab scaled to its own lattice, at 510 eV (570 for vdW-DF2). The free adsorbate is in a box, at Γ with 0.01 eV of smearing. The DFT code's cutoffs are the middle of a smooth edge, and its single points have its search for lower electronic states. The slab's runs have no spin.", "slab": "The slab was cut from the bulk crystal, with 4 atomic layers. The lowest 2 are held at the bulk's places. Its cell has 64 Pt, and one adsorbate on one side, which is 0.94 per nm².", "search": "The learned potential PET-MAD with D3 and another learned potential proposed poses from 208 starts and 48 further moves. DFT took a few steps in 9 trials, and went on to relax 2. The search was for the whole molecule, and didn't look for its reactions, whose products may lie much lower. Starts were put in contact, so a barrier may lie between the gas and a structure here.", "known_errors": "Against 16 measured energies of NH₃ and small organic molecules on Cu, Ag, Au and Pt, r²SCAN+rVV10 failed our check. It missed them by 0.22 eV on average (31% of their mean), always binding too strongly, and changes between like cases by 0.22 eV (42%). The other methods' errors in the energies were 11% in rev-vdW-DF2, 34% in vdW-DF2 and 55% in RPBE (4 cases). Against the RPA on its own structures, on Cu, Ru, Mo and TiN, r²SCAN+rVV10 bound molecules more strongly by 0.42 eV on average (44%, in 38 cases), and atoms and radicals by 0.45 eV (12%, in 17). rev-vdW-DF2 did so by 21% and 13%. In 70 random cases, two searches that were at least as thorough as this one differed by over 0.05 eV in five (by up to 1.2 eV, or about 50%), and in a sixth only one of them found a minimum with the molecule whole. So a lower structure is missed in a few per cent or more. In 25 cases, 1.3 to 2 times the area moved the energy by 0.02 eV on average (1%), and 0.19 at most. On ten metallic faces two more held layers moved CO's and O's energies by 0.06 eV on average (2%), and by 0.13 at most.", "notes": ["The energies here count from the unsheared slab, with the crystal's own stacking."], "adsorption_energy_eV": {"r²SCAN+rVV10": -1.72, "rev-vdW-DF2": -1.46, "vdW-DF2": -0.82, "RPBE": -0.74}, "agreement": "The 4 functionals agree on the sign. They span 0.98 eV, or 57% of r²SCAN+rVV10's value.", "log10_of_the_desorption_rate_per_s": {"about": "Only an estimate, which takes the binding energy for the barrier. Its prefactor of 1e15 per second is assumed, and could be off by two or three powers of ten. Each 0.1 eV of error in the energy is about another, and r²SCAN+rVV10 mostly binds too strongly, so the true rate is probably higher, and may lie outside the range. A reaction may come first.", "150 °C": {"r²SCAN+rVV10": -5, "range_over_the_functionals": [-5, 6]}, "300 °C": {"r²SCAN+rVV10": 0, "range_over_the_functionals": [0, 8]}}, "in_r²SCAN+rVV10": {"geometry": {"about": "A bond here is a distance within 0.4 Å of the sum of two covalent radii, or 0.3 Å with H.", "binding": "2 of its C are each bonded to 1 Pt of the surface.", "bonds_to_the_surface": {"adsorbate C (which had bonds to 1 C and 2 H) to surface Pt": {"ang": [2.09, 2.09], "bond_index_ICOBI": [0.63, 0.63]}}, "height_of_its_lowest_C_over_the_outermost_Pt_ang": 2.15, "its_most_changed_bonds_free_and_adsorbed_ang": {"C–C": [[1.325, 1.486]], "C–H": [[1.083, 1.09], [1.083, 1.09], [1.084, 1.09], [1.084, 1.09]]}, "largest_move_in_the_slab_but_for_H_ang": {"Pt": 0.17}, "shortest_distance_to_its_periodic_images_ang": 8.42}, "parts_of_the_energy_eV": {"straining_the_slab": 0.16, "straining_the_adsorbate": 1.52, "joining_the_two_in_those_shapes": -3.4}, "rVV10's_term_within_the_whole_eV": -0.29, "bader_charges_e": {"net_on_the_adsorbate's_atoms": 0.05, "at_its_closest_bonds_before_and_after": {"adsorbate C (which had bonds to 1 C and 2 H)": [-0.03, -0.05], "surface Pt": [-0.05, 0.06]}}, "dipole_of_the_free_adsorbate_debye": 0.0, "work_function_clean_and_covered_eV": [5.82, 5.28], "d_band_centre_of_the_clean_site_from_the_fermi_level_eV": {"Pt": -2.36}, "vibrations": {"about": "Harmonic and unscaled. The slab is fixed. Modes against the surface are rough, and those under 100 cm⁻¹ aren't listed.", "free_per_cm": [3224, 3194, 3133, 3119, 1683, 1470, 1380, 1245, 1078, 973, 967, 831], "adsorbed_per_cm": [3129, 3104, 3039, 3032, 1452, 1424, 1215, 1074, 1059, 1002, 953, 805, 655, 558, 458, 191, 130, 120], "change_of_zero_point_energy_on_adsorption_eV": 0.07}, "structure": {"about": "In Å, from the slab's nearest atom, with z along the outward normal.", "cell_ang": [[11.102, 0.0, 0.0], [-5.551, 9.615, 0.0], [0.0, 0.0, 28.0]], "adsorbate": ["C 0.62 -0.01 2.00", "C 2.11 -0.01 2.00", "H 0.17 0.89 2.41", "H 0.17 -0.92 2.40", "H 2.56 -0.92 2.40", "H 2.56 0.89 2.41"], "nearest_atoms_of_the_slab": ["Pt 0.00 0.00 0.00", "Pt 2.73 0.00 0.00", "Pt 1.37 -2.45 -0.20", "Pt 1.37 2.43 -0.20", "Pt 4.14 -2.41 -0.17", "Pt -1.41 -2.41 -0.17", "Pt 4.15 2.40 -0.17", "Pt -1.41 2.40 -0.17", "Pt -2.79 0.00 -0.17", "Pt 5.52 0.00 -0.17"]}}, "as_the_other_functionals_relaxed_it": {"rev-vdW-DF2": {"lattice_longer_by_percent": 0.7, "bond_from_its_C_to_Pt_ang": 2.11}, "vdW-DF2": {"lattice_longer_by_percent": 4.9, "bond_from_its_C_to_Pt_ang": 2.17}, "RPBE": {"lattice_longer_by_percent": 1.7, "bond_from_its_C_to_Pt_ang": 2.12}}, "orbital_levels_from_the_vacuum_eV": {"about": "An empty level within 1.2 eV of the vacuum is left out.", "r²SCAN+rVV10": {"free_adsorbate": {"highest_filled": -6.95}}}, "runs_below": "They are those on the slab with its adsorbate, and any that ran out of memory. The references' had like inputs, and are left out with their warnings. The first steps were stopped after six on purpose, which the DFT code can call a failure.", "run_times": ["relaxations with a learned potential, and not DFT (70 atoms): 15 s on one shared H100.", "search for poses with the learned potential PET-MAD-S 1.6.0 and D3 (70 atoms): 924 s on 16 vCPUs (AMD EPYC).", "r²SCAN+rVV10 first steps from several poses in the DFT code, 3 runs (70 atoms): 343 to 1,765 s each on 8 vCPUs (AMD EPYC).", "r²SCAN+rVV10 relaxation (70 atoms): 723 s on 8 vCPUs (AMD EPYC).", "r²SCAN+rVV10 forces at displaced structures, for vibrations, in the DFT code (70 atoms): 5,808 s on 8 vCPUs (AMD EPYC).", "r²SCAN+rVV10 single point (70 atoms): 2,198 s on 8 vCPUs (Intel Xeon).", "rev-vdW-DF2 relaxation (70 atoms): 334 s on 8 vCPUs (Intel Xeon).", "rev-vdW-DF2 single point (70 atoms): 230 s on 8 vCPUs (Intel Xeon).", "vdW-DF2 relaxation (70 atoms): 209 s on 8 vCPUs (AMD EPYC).", "vdW-DF2 single point (70 atoms): 100 s on 16 vCPUs (Intel Xeon).", "RPBE relaxation (70 atoms): 186 s on 8 vCPUs (AMD EPYC).", "RPBE single point (70 atoms): 120 s on 8 vCPUs (AMD EPYC)."]}